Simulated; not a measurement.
{"formula": "Na3Ce2AcTe6", "space_group": "C2/m", "property": "altermagnetism and spin splitting", "method": {"name": "r²SCAN+rVV10", "program": "dft", "known_error": "Its classing of a given order agreed with a second analysis for all 137 antiferromagnets in our tests, so it is as sure as the calculated order and structure."}, "notes": ["The values leave out spin–orbit coupling.", "The remaining notes are on the crystal's structure and ground state.", "r²SCAN leaves the 4f electron of trivalent Ce at the Fermi level, which can make an insulator a metal. A partly filled 4f shell has several states in r²SCAN, and a calculation can end in one that is up to 0.1 eV per atom above the lowest.", "r²SCAN+rVV10 can choose the wrong magnetic order, or give one to a crystal that really has none."], "caution": "The crystal's structure or ground state is in some doubt; see the notes after the results.", "values": {"is_altermagnet": false, "largest_spin_moment_within_a_sphere_μB": 1.05}, "structure": {"cell": {"a": 8.025, "b": 13.903, "c": 7.88, "beta": 109.93}, "sites": [["Na", "2a", 0, 0, 0], ["Na", "4g", 0, 0.3356, 0], ["Ce", "4h", 0, 0.1669, 0.5], ["Ac", "2d", 0, 0.5, 0.5], ["Te", "4i", 0.2398, 0, 0.7473], ["Te", "8j", 0.2461, 0.1715, 0.2537]], "relaxed_in": "r²SCAN+rVV10", "starting_structure": "a calculated one from the Alexandria database"}, "ground_state": {"method": "r²SCAN+rVV10", "program": "dft", "energy_above_hull_meV_per_atom": 2, "magnetic_order": "antiferromagnetic"}, "notes_on_the_results": {"notes": ["In the calculated order, spins are opposed in all of the Ce–Ce pairs at 4.63 Å. The real crystal's pattern can be another.", "It isn't an altermagnet, since an inversion takes one spin's atoms to the other's, which makes the two spins' bands the same at every k-point. None of the orders that were searched is one.", "The remaining notes are on the crystal's structure and ground state.", "Beside the open 4f shell of trivalent Ce, the gap in r²SCAN+rVV10 usually opens at the 4f levels, and one of this size was typically a third of HSE06's in our tests."]}}